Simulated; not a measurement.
{"formula": "Y2Au4AlSi3", "space_group": "P-4m2", "property": "electric field gradients and quadrupole couplings", "method": {"name": "r²SCAN", "program": "dft", "known_error": "These runs use's own PAW data, which differ from the ground state's."}, "notes": ["The gradients are for atoms at rest. Vzz is the tensor's principal value of largest size. A coupling is the size of eQVzz/h, for the isotope's tabulated quadrupole moment Q (Stone, IAEA, INDC(NDS)-0833, 2021). A site's number counts its element's sites in the structure's order.", "Spin–orbit coupling is left out, which can move the gradients at and beside Au. In our tests it moved some heavy elements' by next to nothing, and Bi's in Bi₂Se₃ by over half."], "caution": "Some of these results are doubtful; see the notes after them.", "structure": {"cell": {"a": 4.14, "c": 10.84}, "sites": [["Y", "2g", 0, 0.5, 0.2347], ["Au", "1a", 0, 0, 0], ["Au", "1b", 0.5, 0.5, 0], ["Au", "2g", 0, 0.5, 0.6389], ["Al", "1c", 0.5, 0.5, 0.5], ["Si", "1d", 0, 0, 0.5], ["Si", "2g", 0, 0.5, 0.8618]], "relaxed_in": "r²SCAN", "starting_structure": "a calculated one from the Alexandria database"}, "values": {"sites": {"Y": {"Vzz_1e21_V_per_m2": 3.39, "asymmetry": 0.59}, "Au1": {"Vzz_1e21_V_per_m2": -14.7, "asymmetry": 0.0, "Vzz_axis": "along c", "isotope": "197Au", "quadrupole_coupling_size_MHz": 194, "highest_NQR_line_MHz": 96.9}, "Au2": {"Vzz_1e21_V_per_m2": -15.4, "asymmetry": 0.0, "Vzz_axis": "along c", "isotope": "197Au", "quadrupole_coupling_size_MHz": 204, "highest_NQR_line_MHz": 102}, "Au3": {"Vzz_1e21_V_per_m2": -12.3, "asymmetry": 0.29, "Vzz_axis": "along c (towards a neighbouring Si)", "isotope": "197Au", "quadrupole_coupling_size_MHz": 162, "highest_NQR_line_MHz": 82.2}, "Al": {"Vzz_1e21_V_per_m2": -2.15, "asymmetry": 0.0, "isotope": "27Al", "quadrupole_coupling_size_MHz": 7.61, "highest_NQR_line_MHz": 2.28}, "Si1": {"Vzz_1e21_V_per_m2": -1.76, "asymmetry": 0.0}, "Si2": {"Vzz_1e21_V_per_m2": 0.3, "asymmetry": 0.45}}}, "ground_state": {"method": "r²SCAN", "program": "dft", "energy_above_hull_meV_per_atom": 12, "magnetic_order": "none"}, "notes_on_the_results": {"notes": ["By Löwdin's projections in the DFT code, Au1's d orbitals hold 9.57 electrons, and dxy + dx²−y² − (dxz + dyz)/2 − dz² is +0.05, with z along the axis of Vzz; Au2's d orbitals hold 9.57 electrons, and dxy + dx²−y² − (dxz + dyz)/2 − dz² is +0.05, with z along the axis of Vzz; Au3's d orbitals hold 9.50 electrons, and dxy + dx²−y² − (dxz + dyz)/2 − dz² is +0.02, with z along the axis of Vzz. These counts move charge from anions to cations, so they compare only between sites with like neighbours, and to about 0.03 electron. A positive imbalance makes Vzz more positive, but uneven p orbitals, which aren't counted, often outweigh it.", "The gradient at Au1, Au2 and Au3 is less sure than the known error says. Those of linear gold(I) were 11 to 38% too small, and those of square-planar gold(III) up to 1.9 mm/s off, most of all where the measured one is near zero.", "At Y, Al, Si1 and Si2, a coarser mesh of k-points may change the gradient by up to a quarter, or by 0.04 × 10²¹ V/m² where it is small."]}, "run_times": {"this_property": ["r²SCAN single point with electric field gradients (10 atoms, 2,250 k-points): 2.2 min on 4 vCPUs (Intel Xeon).", "r²SCAN single point with electric field gradients on a coarser k-mesh as a check (10 atoms, 968 k-points): 30 s on 4 vCPUs (AMD EPYC).", "r²SCAN single point (10 atoms, 486 k-points): 33 s on 4 vCPUs (AMD EPYC).", "Together these used 13 vCPU-minutes."]}}